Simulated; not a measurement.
{"formula": "CaV0.75Sn0.25O3", "space_group": "Pnma", "property": "random alloy", "of": {"alloy": "CaV1-xSnxO3", "x": 0.25}, "method": {"name": "r²SCAN+U (U = 1 eV on V) on a special quasirandom cell of 80 atoms, at 0 K and without the entropy of mixing; the gap is HSE06's without spin–orbit coupling, from that cell's highest filled level to its lowest empty one", "program": "The DFT code, and icet 4.0 for the arrangement", "known_error": "In our tests on seven magnetic oxides of Ti or V, HSE06's gap was 0.9 to 2.2 eV wider than the measured one."}, "notes": ["The gap is that of one small arrangement, whose outermost levels may lie on a few atoms, so it can differ in a larger cell.", "In our tests two codes' mixing energies differed by up to 1.3 meV per atom, which here would be 0.03 eV in the interaction parameter.", "HSE06 can hold up the moments of an open d shell, and open a false gap in a compound that is really a metal, or make a real gap far too wide.", "r²SCAN+U can choose the wrong magnetic order for an end member, or give one to a crystal that really has none.", "The cell holds only 4 Sn atoms, so it is a rough stand-in for a random alloy.", "The distances are means over each shared site's 6 nearest atoms."], "caution": "Some of these results are doubtful; see the notes after them.", "structure": {"cell": {"a": 5.417, "b": 7.708, "c": 5.365}, "sites": [["Ca", "4c", 0.0414, 0.25, 0.4929], [{"V": 0.75, "Sn": 0.25}, "4a", 0, 0, 0], ["O", "4c", 0.4772, 0.25, 0.5792], ["O", "8d", 0.2146, 0.5408, 0.6999]], "relaxed_in": "r²SCAN+U", "starting_structure": "one between the relaxed CaVO3 and CaSnO3, both begun in the structure of CaVO3, which is a calculated one from the Materials Project"}, "values": {"band_gap_eV": 2.08, "mixing_energy_meV_per_atom": 17.6, "interaction_parameter_eV_per_shared_site": 0.47, "formation_energy_eV_per_atom": -2.837, "net_spin_moment_μB_per_atom": 0.0, "mean_sizes_of_spin_moments_in_atomic_spheres_μB": {"V": 0.77}, "density_g_per_cm3": 4.63, "volume_Å3_per_atom": 11.2, "volume_above_vegards_law_percent": 0.4, "mean_nearest_neighbour_distances_Å": {"V–O": 1.94, "Sn–O": 2.04}}, "ground_state": {"method": "r²SCAN+U", "program": "dft", "energy_above_hull_meV_per_atom": 20}, "notes_on_the_results": {"notes": ["The cell's spins were started in the antiferromagnetic order that was found for CaVO3, with its ions' orbitals filled as in the end members. No other start was tried, so a lower state may exist, and a real alloy's spins may be disordered. The mixing energy is taken from each end member's own lowest state, which for CaSnO3 has no moments.", "A U can give moments to a compound with one d electron that really has none, as it does the metal SrVO₃, and VO₂, whose ions really pair. An end member here has similarly small moments, so the alloy's values may share that doubt.", "The structure is the supercell's average, in CaVO3's symmetry, and the atoms lie up to 0.22 Å from its sites. A learned potential took the relaxation's first steps, and DFT finished it.", "The formation energy is relative to fcc Ca, grey Sn, V's fitted energy and O₂'s fitted energy."]}, "run_times": {"this_property": ["r²SCAN+U single point, 5 runs (20 atoms): from 13 s (150 k-points, light settings) to 21 s (36 k-points, spin-polarised) on 4 vCPUs (AMD EPYC), summing to 77 s.", "r²SCAN+U single point, 22 runs (spin-polarised): from 10 s (20 atoms, 192 k-points, light settings) to 60 s (40 atoms, 96 k-points, light settings) on 16 vCPUs, summing to 9.4 min.", "r²SCAN+U search for the lowest filling of the orbitals, 2 runs (20 atoms, 18 k-points, spin-polarised, light settings): 15 s to 5.1 min each on 4 vCPUs (AMD EPYC).", "r²SCAN+U relaxation, 3 runs (spin-polarised): from 18 s (20 atoms, 96 k-points, 10 steps) to 11 min (80 atoms, 3×3×3 k-mesh, 7 steps) on 16 vCPUs (AMD EPYC), summing to 12 min.", "r²SCAN+U single point with band energies, 3 runs (20 atoms, 200 k-points, spin-polarised): from 16 s (bands at 10 k-points) to 32 s (bands at 181 k-points) on 16 vCPUs (AMD EPYC), summing to 73 s.", "The learned potential PET-MAD, first guess at the structure, which DFT may not use (20 atoms): 13 s on 4 vCPUs (AMD EPYC).", "r²SCAN single point, 3 runs (20 atoms): from 16 s (75 k-points, spin-polarised) to 23 s (150 k-points) on 4 vCPUs (AMD EPYC), summing to 56 s.", "r²SCAN relaxation, 3 runs (20 atoms): from 10 s (24 k-points, 2 steps) to 17 s (36 k-points, 6 steps) on 4 vCPUs (AMD EPYC), summing to 41 s.", "r²SCAN single point with band energies (20 atoms, 150 k-points, bands at 71 k-points): 15 s on 16 vCPUs (AMD EPYC).", "r²SCAN single point with band energies (20 atoms, 150 k-points, bands at 8 k-points): 23 s on 4 vCPUs (AMD EPYC).", "The learned potential PET-OMat, relaxations of the shaken end members, with the choice of their supercell (80 atoms): 25 s on 4 vCPUs (Intel Xeon).", "icet and the learned potential PET-OMat, search for a special quasirandom structure, and its relaxation to start DFT from (80 atoms): 43 s on 4 vCPUs (AMD EPYC).", "r²SCAN+U relaxation, unconverged, 3 runs (80 atoms, 3×3×3 k-mesh, spin-polarised, 6 steps): 57 to 82 min each on 16 vCPUs (AMD EPYC), summing to 3.4 h.", "r²SCAN+U relaxation, unconverged, 4 runs (80 atoms, 3×3×3 k-mesh, spin-polarised, 6 steps): 17 to 18 min each on 16 vCPUs (AMD EPYC), summing to 69 min.", "r²SCAN+U single point (80 atoms, 48 k-points, spin-polarised): 37 min on 16 vCPUs (AMD EPYC).", "r²SCAN+U single point with band energies, 2 runs (80 atoms, 48 k-points, spin-polarised): 41 min (bands at 51 k-points) and 53 min (bands at 119 k-points) on 16 vCPUs (AMD EPYC).", "HSE06 single point with band energies (80 atoms, 8 k-points, bands at 2 k-points, spin-polarised): 9.2 min on 32 vCPUs (Intel Xeon).", "Together these used 119 vCPU-hours.", "Its runs, timed or not, include those on its pure end members."]}}